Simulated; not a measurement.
{"formula": "Ba4Pt2In3", "space_group": "C2/m", "property": "electric field gradients and quadrupole couplings", "method": {"name": "r²SCAN", "program": "dft", "known_error": "These runs use's own PAW data, which differ from the ground state's."}, "notes": ["The gradients are for atoms at rest. Vzz is the tensor's principal value of largest size. A coupling is the size of eQVzz/h, for the isotope's tabulated quadrupole moment Q (Stone, IAEA, INDC(NDS)-0833, 2021). A site's number counts its element's sites in the structure's order.", "Spin–orbit coupling is left out, which can move the gradients at and beside Pt and In. In our tests it moved some heavy elements' by next to nothing, and Bi's in Bi₂Se₃ by over half.", "We haven't compared a gradient at Pt with measurement, so the known error doesn't cover it."], "caution": "Some of these results are doubtful; see the notes after them.", "values": {"sites": {"Ba1": {"Vzz_1e21_V_per_m2": 9.71, "asymmetry": 0.97, "isotope": "137Ba", "quadrupole_coupling_size_MHz": 55.4, "highest_NQR_line_MHz": 31.8}, "Ba2": {"Vzz_1e21_V_per_m2": -7.13, "asymmetry": 0.84, "isotope": "137Ba", "quadrupole_coupling_size_MHz": 40.7, "highest_NQR_line_MHz": 22.6}, "Pt": {"Vzz_1e21_V_per_m2": 22.0, "asymmetry": 0.11, "Vzz_axis": "at 74° to its shortest bond (to In)"}, "In1": {"Vzz_1e21_V_per_m2": 7.15, "asymmetry": 0.14, "isotope": "115In", "quadrupole_coupling_size_MHz": 133, "highest_NQR_line_MHz": 22.2}, "In2": {"Vzz_1e21_V_per_m2": 3.97, "asymmetry": 0.54, "isotope": "115In", "quadrupole_coupling_size_MHz": 74.1, "highest_NQR_line_MHz": 12.0}}}, "structure": {"cell": {"a": 17.94, "b": 4.405, "c": 8.242, "beta": 110.89}, "sites": [["Ba", "4i", 0.2262, 0, 0.179], ["Ba", "4i", 0.4261, 0, 0.6279], ["Pt", "4i", 0.4057, 0, 0.0504], ["In", "2a", 0, 0, 0], ["In", "4i", 0.0981, 0, 0.7428]], "relaxed_in": "r²SCAN", "starting_structure": "a calculated one from the Alexandria database"}, "ground_state": {"method": "r²SCAN", "program": "dft", "energy_above_hull_meV_per_atom": 93, "magnetic_order": "none"}, "notes_on_the_results": {"notes": ["By Löwdin's projections in the DFT code, Pt's d orbitals hold 9.12 electrons, and dxy + dx²−y² − (dxz + dyz)/2 − dz² is −0.08, with z along the axis of Vzz. These counts move charge from anions to cations, so they compare only between sites with like neighbours, and to about 0.03 electron. A positive imbalance makes Vzz more positive, but uneven p orbitals, which aren't counted, often outweigh it.", "The gradient at Pt is what is left of large parts that cancel.", "At Ba1, Ba2, In1 and In2, a coarser mesh of k-points may change the gradient by up to a quarter, or by 0.04 × 10²¹ V/m² where it is small.", "Where the asymmetry is near 1, Vzz's sign and axis say little."]}, "run_times": {"this_property": ["r²SCAN single point with electric field gradients (9 atoms, 1,440 k-points): 54 s on 16 vCPUs (Intel Xeon).", "r²SCAN single point with electric field gradients on a coarser k-mesh as a check (9 atoms, 648 k-points): 2.2 min on 4 vCPUs (Intel Xeon).", "r²SCAN single point (9 atoms, 405 k-points): 28 s on 16 vCPUs (Intel Xeon).", "Together these used 31 vCPU-minutes."]}}